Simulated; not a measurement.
{"material": "BiSc₀.₇₅Lu₀.₂₅O₃/PbSnO₃ on BiSc₀.₇₅Lu₀.₂₅O₃(001)", "family": "junctions of perovskite oxides", "design": {"substrate": "BiSc0.75Lu0.25O3", "face": "001", "first": "BiSc0.75Lu0.25O3", "second": "PbSnO3"}, "junction": "BiSc₀.₇₅Lu₀.₂₅O₃/PbSnO₃ on BiSc₀.₇₅Lu₀.₂₅O₃(001)", "structure": "perovskite", "substrate": "BiSc₀.₇₅Lu₀.₂₅O₃", "face": "(001)", "method": {"program": "dft", "version": "0.2.0 for most permittivities and relaxations of superlattices", "settings": "PAW at 520 eV. Each layer is relaxed in r²SCAN as a strained bulk crystal. Its band edges are those of a dielectric-dependent hybrid, which is PBE0 with its share of exact exchange set once to the inverse of the layer's electronic permittivity in r²SCAN. r²SCAN adds the shifts from a finer k-mesh and from spin–orbit coupling. The potentials at the atoms of an r²SCAN superlattice line up the two layers, whose middles are held while the interfaces relax, and the barriers are the mean of its two interfaces'."}, "check_against_measurements": {"summary": "The barrier for holes was compared with five measured junctions (Schafranek et al., 2011; Treske et al., 2015; Baniecki et al., 2017; Kim et al., 2019; Hoffmann et al., 2026), which are too few for a verdict. Two of the five are photoemission values that their authors think 0.3 and 0.4 eV too small, and two more junctions were left out since laboratories disagree. Its mean error was 0.58 eV in a value, more than the measured values' mean size of 0.34 eV, and 0.43 eV in a change between two junctions, which beats predicting no change (0.73 eV) only through one of the five. Two barriers calculated as 1.1 eV were measured as 0.16 and 0.30 eV, and one calculated as −0.54 eV as 0.15 eV. HSE06, which hadn't been chosen beforehand, did better on the same five, with 0.37 eV in a value and 0.16 eV in a change. The barrier for electrons did worse than predicting no change, with a mean error of 1.2 eV on six junctions, whose values were derived from valence offsets and gaps, or from tunnelling fits that their authors call underestimates (Kim et al., 2017 and 2019; Cho et al., 2021). Alloys and the gaps are unchecked.", "properties": {"barrier for holes": {"bar": "missed, with too few cases, an error in a change of 0.43 eV, against a bar of 0.35 and 0.73 for predicting no change, and an error in a value of 0.58 eV, against a bar of 0.17", "least_change_taken_as_resolved": "0.75 eV"}}, "failed": {"barrier for electrons": "an error in a change of 0.83 eV, against a bar of 0.13 and 0.27 for predicting no change"}}, "warnings": "An alloy is one small ordered cell, the interfaces are undoped, and the atoms don't vibrate. Whether a layer could be grown, or would relax its strain, separate or take another structure, is untested. Each bulk layer keeps a centre of inversion, so a ferroelectric is calculated unpolarised. The superlattice's free planes can polarise. In five junctions with a titanate, barring their moves in the plane changed the r²SCAN line-up by up to 0.05 eV. Relaxed in the DFT code's r²SCAN, eleven alloys' lattice constants lay from 0.1% below to 0.8% above the interpolated ones, so an alloy's strains can be out by that much. Two B cations in equal amounts are in rock-salt order, whose gap may be far from a random alloy's. The layers share an AO plane at one interface and a BO₂ plane at the other, and the barriers are the mean of the two. Those planes leave no charge even where the cations' valences differ, so any electron gas is left out.", "definitions": "The barrier for electrons is the second layer's conduction edge less the first's, and that for holes is the first's valence edge less the second's. Of the four methods, the last is the result, and the only one that the check against measurements speaks of. The substrate only sets the lattice in the plane. Strain is positive under tension, against a lattice that in an alloy is interpolated linearly between calculated ones.", "barriers_from_the_first_layer_into_the_second_eV": {"r²SCAN": {"electrons": -1.042, "holes": -0.017}, "HSE06": {"electrons": -1.089, "holes": 0.078}, "dielectric-dependent hybrid": {"electrons": -1.079, "holes": 0.074}, "that hybrid with spin–orbit coupling": {"electrons": -0.59, "holes": 0.066}}, "calculated_alignment": "between straddling and staggered, as one barrier is under 0.1 eV", "layers": [{"material": "BiSc₀.₇₅Lu₀.₂₅O₃", "is_an_ordered_model_of_an_alloy": true, "strains_along_the_cell_vectors_in_the_plane_percent": [0.0, 0.0], "principal_strains_in_the_plane_percent": [0.0, 0.0], "strain_along_the_growth_percent": -0.15, "mean_bonds_A": {"Sc–O": 2.13, "Lu–O": 2.206}, "mean_B_O_B_angles_degrees": {"in the plane": 142.0, "across the plane": 140.9}, "electronic_permittivity_r2scan": 5.9, "share_of_exact_exchange": 0.169, "orbitals_of_the_edges_r2scan": {"valence": {"O 2p": 0.744, "Sc 3d": 0.025, "Lu 4f": 0.015, "Bi 6s": 0.189, "Bi 6p": 0.016}, "conduction": {"O 2s": 0.14, "O 2p": 0.127, "Sc 4s": 0.01, "Sc 3d": 0.15, "Lu 6s": 0.007, "Lu 5d": 0.033, "Bi 6p": 0.526}}, "gap_eV": {"r²SCAN": 3.247, "HSE06": 3.885, "dielectric-dependent hybrid": 4.023, "that hybrid with spin–orbit coupling": 3.523}, "structure_before_relaxing_A": {"symbols": ["O", "O", "O", "O", "O", "O", "O", "O", "O", "O", "O", "O", "Sc", "Sc", "Sc", "Lu", "Bi", "Bi", "Bi", "Bi"], "cell": [[5.744, 0.0, 0.0], [0.0, 5.744, 0.0], [0.0, 0.0, 8.123]], "positions": [[1.2924, 1.5796, -0.203081], [4.1644, 1.2924, 0.203081], [1.5796, 4.4516, -0.203081], [4.4516, 4.1644, 0.203081], [0.287191, 0.0, 2.03075], [2.584809, 2.872, 2.03075], [1.2924, 1.5796, 4.264581], [4.1644, 1.2924, 3.858419], [1.5796, 4.4516, 4.264581], [4.4516, 4.1644, 3.858419], [-0.287191, 0.0, 6.09225], [3.159191, 2.872, 6.09225], [0.0, 0.0, 0.0], [2.872, 2.872, 0.0], [0.0, 0.0, 4.0615], [2.872, 2.872, 4.0615], [2.872, 0.0, 2.03075], [0.0, 2.872, 2.03075], [2.872, 0.0, 6.09225], [0.0, 2.872, 6.09225]]}, "structure_after_relaxing_A": {"symbols": ["O", "O", "O", "O", "O", "O", "O", "O", "O", "O", "O", "O", "Sc", "Sc", "Sc", "Lu", "Bi", "Bi", "Bi", "Bi"], "cell": [[5.744, 0.0, 0.0], [0.0, 5.744, 0.0], [0.009042, -0.008154, 8.110851]], "positions": [[1.092365, 1.75033, 7.642582], [3.939788, 1.094886, 0.447473], [1.813254, 4.640961, 7.663378], [4.660677, 3.985516, 0.468268], [0.688004, 0.195073, 2.015685], [2.17004, 3.054464, 1.972436], [0.997998, 1.777412, 4.519245], [3.969612, 1.038892, 3.545513], [1.78343, 4.696955, 4.565338], [4.755044, 3.958435, 3.591606], [5.065038, -0.203226, 6.095166], [3.583001, 2.681383, 6.138415], [0.0, -0.0, -0.0], [2.872, 2.872, -0.0], [0.004521, -0.004077, 4.055425], [2.876521, 2.867923, 4.055425], [2.924177, -0.192544, 1.980856], [-0.039915, 2.661971, 2.010805], [2.828864, 0.18439, 6.129995], [0.048957, 3.073876, 6.100046]]}}, {"material": "PbSnO₃", "is_an_ordered_model_of_an_alloy": false, "strains_along_the_cell_vectors_in_the_plane_percent": [-0.26, -0.26], "principal_strains_in_the_plane_percent": [-0.26, -0.26], "strain_along_the_growth_percent": 0.11, "mean_bonds_A": {"Sn–O": 2.065}, "mean_B_O_B_angles_degrees": {"in the plane": 159.8, "across the plane": 159.9}, "electronic_permittivity_r2scan": 5.58, "share_of_exact_exchange": 0.179, "orbitals_of_the_edges_r2scan": {"valence": {"O 2p": 0.791, "Pb 6s": 0.197, "Pb 6p": 0.005}, "conduction": {"O 2s": 0.125, "O 2p": 0.262, "Sn 5s": 0.561, "Pb 6s": 0.046, "Pb 6p": 0.007}}, "gap_eV": {"r²SCAN": 2.189, "HSE06": 2.874, "dielectric-dependent hybrid": 3.018, "that hybrid with spin–orbit coupling": 2.999}, "structure_before_relaxing_A": {"symbols": ["O", "O", "O", "O", "O", "O", "O", "O", "O", "O", "O", "O", "Sn", "Sn", "Sn", "Sn", "Pb", "Pb", "Pb", "Pb"], "cell": [[5.744, 0.0, 0.0], [0.0, 5.744, 0.0], [0.0, 0.0, 8.156754]], "positions": [[1.2924, 1.5796, -0.20393], [4.1644, 1.2924, 0.20393], [1.5796, 4.4516, -0.20393], [4.4516, 4.1644, 0.20393], [0.287184, 0.0, 2.039188], [2.584816, 2.872, 2.039188], [1.2924, 1.5796, 4.282307], [4.1644, 1.2924, 3.874447], [1.5796, 4.4516, 4.282307], [4.4516, 4.1644, 3.874447], [-0.287184, 0.0, 6.117565], [3.159184, 2.872, 6.117565], [0.0, 0.0, 0.0], [2.872, 2.872, 0.0], [0.0, 0.0, 4.078377], [2.872, 2.872, 4.078377], [2.872, 0.0, 2.039188], [0.0, 2.872, 2.039188], [2.872, 0.0, 6.117565], [0.0, 2.872, 6.117565]]}, "structure_after_relaxing_A": {"symbols": ["O", "O", "O", "O", "O", "O", "O", "O", "O", "O", "O", "O", "Sn", "Sn", "Sn", "Sn", "Pb", "Pb", "Pb", "Pb"], "cell": [[5.744, 0.0, 0.0], [0.0, 5.744, 0.0], [0.0, 0.0, 8.153102]], "positions": [[1.268722, 1.600324, 7.878781], [4.140722, 1.271676, 0.274321], [1.603278, 4.472324, 7.878781], [4.475278, 4.143676, 0.274321], [0.359936, 0.035519, 2.038276], [2.512064, 2.907519, 2.038276], [1.268722, 1.600324, 4.350873], [4.140722, 1.271676, 3.80223], [1.603278, 4.472324, 4.350873], [4.475278, 4.143676, 3.80223], [5.384064, -0.035519, 6.114827], [3.231936, 2.836481, 6.114827], [0.0, -0.0, 0.0], [2.872, 2.872, 0.0], [0.0, -0.0, 4.076551], [2.872, 2.872, 4.076551], [2.905141, -0.082858, 2.038276], [-0.033141, 2.789142, 2.038276], [2.838859, 0.082858, 6.114827], [0.033141, 2.954858, 6.114827]]}}], "superlattice": {"thicknesses_A": {"BiSc₀.₇₅Lu₀.₂₅O₃": 22.3, "PbSnO₃": 26.5}, "atoms_held": [1, 3, 6, 8, 11, 14, 17, 20, 23, 26, 29, 31, 34, 36, 39, 42, 45, 48, 51, 53, 56, 59, 63, 66, 70, 73, 76, 79, 82, 85, 89, 92, 95, 98, 102, 105, 108, 111, 115, 118], "structure_before_relaxing_A": {"symbols": ["O", "O", "O", "O", "O", "O", "O", "O", "O", "O", "O", "O", "O", "O", "O", "O", "O", "O", "O", "O", "O", "O", "O", "O", "O", "O", "O", "O", "O", "O", "O", "O", "O", "Sc", "Sc", "Sc", "Sc", "Sc", "Sc", "Sc", "Sc", "Lu", "Lu", "Lu", "Bi", "Bi", "Bi", "Bi", "Bi", "Bi", "Bi", "Bi", "Bi", "Bi", "Bi", "O", "O", "O", "O", "O", "O", "O", "O", "O", "O", "O", "O", "O", "O", "O", "O", "O", "O", "O", "O", "O", "O", "O", "O", "O", "O", "O", "O", "O", "O", "O", "O", "O", "O", "O", "O", "O", "O", "O", "Sn", "Sn", "Sn", "Sn", "Sn", "Sn", "Sn", "Sn", "Sn", "Sn", "Sn", "Sn", "Sn", "Pb", "Pb", "Pb", "Pb", "Pb", "Pb", "Pb", "Pb", "Pb", "Pb", "Pb", "Pb", "Pb"], "cell": [[5.744, 0.0, 0.0], [0.0, 5.744, 0.0], [0.024866, -0.022424, 48.802422]], "positions": [[1.108189, 1.73606, 48.334153], [1.092365, 1.75033, 7.642582], [1.101407, 1.742176, 15.753433], [3.94883, 1.086732, 8.558324], [3.957872, 1.078578, 16.669175], [1.829078, 4.626691, 48.354949], [1.813254, 4.640961, 7.663378], [1.822296, 4.632807, 15.774229], [4.669719, 3.977362, 8.579119], [4.678761, 3.969208, 16.68997], [0.688004, 0.195073, 2.015685], [0.697046, 0.186919, 10.126536], [0.706088, 0.178765, 18.237387], [2.17004, 3.054464, 1.972436], [2.179082, 3.04631, 10.083287], [2.188124, 3.038156, 18.194138], [0.997998, 1.777412, 4.519245], [1.00704, 1.769258, 12.630096], [1.016082, 1.761104, 20.740947], [3.969612, 1.038892, 3.545513], [3.978654, 1.030738, 11.656364], [3.987696, 1.022584, 19.767215], [1.78343, 4.696955, 4.565338], [1.792472, 4.688801, 12.676189], [1.801514, 4.680647, 20.78704], [4.755044, 3.958435, 3.591606], [4.764086, 3.950281, 11.702457], [4.773128, 3.942127, 19.813308], [5.065038, 5.540774, 6.095166], [5.07408, 5.53262, 14.206017], [3.583001, 2.681383, 6.138415], [3.592043, 2.673229, 14.249266], [3.601085, 2.665075, 22.360117], [0.0, -0.0, 0.0], [0.009042, 5.735846, 8.110851], [0.018084, 5.727692, 16.221702], [2.881042, 2.863846, 8.110851], [2.890084, 2.855692, 16.221702], [0.004521, 5.739923, 4.055425], [0.013563, 5.731769, 12.166276], [0.022605, 5.723615, 20.277127], [2.876521, 2.867923, 4.055425], [2.885563, 2.859769, 12.166276], [2.894605, 2.851615, 20.277127], [2.924177, 5.551456, 1.980856], [2.933219, 5.543302, 10.091707], [2.942261, 5.535148, 18.202558], [5.704085, 2.661971, 2.010805], [5.713127, 2.653817, 10.121656], [5.722169, 2.645663, 18.232507], [2.828864, 0.18439, 6.129995], [2.837906, 0.176236, 14.240846], [0.048957, 3.073876, 6.100046], [0.057999, 3.065722, 14.210897], [0.067041, 3.057568, 22.321748], [1.293588, 1.5779, 24.068794], [1.293588, 1.5779, 32.221896], [1.293588, 1.5779, 40.374998], [4.165588, 1.249252, 24.617436], [4.165588, 1.249252, 32.770538], [4.165588, 1.249252, 40.92364], [4.140722, 1.271676, 0.274321], [1.628144, 4.4499, 24.068794], [1.628144, 4.4499, 32.221896], [1.628144, 4.4499, 40.374998], [4.500144, 4.121252, 24.617436], [4.500144, 4.121252, 32.770538], [4.500144, 4.121252, 40.92364], [4.475278, 4.143676, 0.274321], [0.384801, 0.013095, 26.381391], [0.384801, 0.013095, 34.534493], [0.384801, 0.013095, 42.687595], [2.53693, 2.885096, 26.381391], [2.53693, 2.885096, 34.534493], [2.53693, 2.885096, 42.687595], [1.293588, 1.5779, 28.693988], [1.293588, 1.5779, 36.84709], [1.293588, 1.5779, 45.000192], [4.165588, 1.249252, 28.145345], [4.165588, 1.249252, 36.298447], [4.165588, 1.249252, 44.451549], [1.628144, 4.4499, 28.693988], [1.628144, 4.4499, 36.84709], [1.628144, 4.4499, 45.000192], [4.500144, 4.121252, 28.145345], [4.500144, 4.121252, 36.298447], [4.500144, 4.121252, 44.451549], [5.40893, 5.686058, 22.30484], [5.40893, 5.686058, 30.457942], [5.40893, 5.686058, 38.611044], [5.40893, 5.686058, 46.764146], [3.256802, 2.814058, 30.457942], [3.256801, 2.814058, 38.611044], [3.256802, 2.814058, 46.764146], [0.024865, 5.721576, 24.343115], [0.024865, 5.721576, 32.496217], [0.024865, 5.721576, 40.649319], [2.896865, 2.849576, 24.343115], [2.896865, 2.849576, 32.496217], [2.896866, 2.849576, 40.649319], [2.872, 2.872, -0.0], [0.024865, 5.721576, 28.419666], [0.024865, 5.721576, 36.572768], [0.024865, 5.721576, 44.72587], [2.896865, 2.849576, 28.419666], [2.896865, 2.849576, 36.572768], [2.896865, 2.849576, 44.72587], [2.930006, 5.638718, 26.381391], [2.930006, 5.638718, 34.534493], [2.930006, 5.638718, 42.687595], [5.735724, 2.766718, 26.381391], [5.735724, 2.766718, 34.534493], [5.735725, 2.766718, 42.687595], [2.863724, 0.060434, 22.30484], [2.863724, 0.060434, 30.457942], [2.863724, 0.060434, 38.611044], [2.863724, 0.060434, 46.764146], [0.058006, 2.932435, 30.457942], [0.058006, 2.932435, 38.611044], [0.058006, 2.932434, 46.764146]]}, "structure_after_relaxing_A": {"symbols": ["O", "O", "O", "O", "O", "O", "O", "O", "O", "O", "O", "O", "O", "O", "O", "O", "O", "O", "O", "O", "O", "O", "O", "O", "O", "O", "O", "O", "O", "O", "O", "O", "O", "Sc", "Sc", "Sc", "Sc", "Sc", "Sc", "Sc", "Sc", "Lu", "Lu", "Lu", "Bi", "Bi", "Bi", "Bi", "Bi", "Bi", "Bi", "Bi", "Bi", "Bi", "Bi", "O", "O", "O", "O", "O", "O", "O", "O", "O", "O", "O", "O", "O", "O", "O", "O", "O", "O", "O", "O", "O", "O", "O", "O", "O", "O", "O", "O", "O", "O", "O", "O", "O", "O", "O", "O", "O", "O", "O", "Sn", "Sn", "Sn", "Sn", "Sn", "Sn", "Sn", "Sn", "Sn", "Sn", "Sn", "Sn", "Sn", "Pb", "Pb", "Pb", "Pb", "Pb", "Pb", "Pb", "Pb", "Pb", "Pb", "Pb", "Pb", "Pb"], "cell": [[5.744, 0.0, 0.0], [0.0, 5.744, 0.0], [0.024866, -0.022424, 48.802422]], "positions": [[1.153967, 1.728441, 48.553636], [1.092365, 1.75033, 7.642582], [1.06867, 1.757826, 15.762581], [3.94883, 1.086732, 8.558324], [3.927762, 1.07368, 16.639279], [1.78142, 4.597379, 48.570256], [1.813254, 4.640961, 7.663378], [1.80055, 4.641785, 15.78126], [4.669719, 3.977362, 8.579119], [4.594937, 4.031296, 16.736199], [0.632215, 0.235848, 2.04392], [0.697046, 0.186919, 10.126536], [0.670354, 0.238942, 18.208092], [2.232519, 3.017736, 1.994625], [2.179082, 3.04631, 10.083287], [2.21043, 2.99635, 18.185368], [0.985058, 1.797002, 4.466247], [1.00704, 1.769258, 12.630096], [0.938939, 1.807852, 20.535606], [4.016109, 1.066835, 3.504408], [3.978654, 1.030738, 11.656364], [4.001334, 1.005777, 19.699092], [1.794441, 4.701488, 4.566952], [1.792472, 4.688801, 12.676189], [1.65816, 4.562091, 20.7066], [4.770584, 3.942995, 3.648416], [4.764086, 3.950281, 11.702457], [4.78254, 3.887585, 20.065811], [5.060511, 5.546072, 6.104769], [5.07408, 5.53262, 14.206017], [3.5903, 2.675499, 6.148536], [3.592043, 2.673229, 14.249266], [3.45789, 2.877589, 22.388829], [0.031216, -0.045623, -0.031801], [0.009042, 5.735846, 8.110851], [-0.010613, 5.717412, 16.202052], [2.881042, 2.863846, 8.110851], [2.899884, 2.867643, 16.221794], [-0.009352, 5.717034, 4.064269], [0.013563, 5.731769, 12.166276], [0.034339, 5.743439, 20.254672], [2.905527, 2.873961, 4.071969], [2.885563, 2.859769, 12.166276], [2.867246, 2.797747, 20.280177], [2.902939, 5.571273, 1.927074], [2.933219, 5.543302, 10.091707], [2.949, 5.528214, 18.136087], [5.725167, 2.550245, 2.041925], [5.713127, 2.653817, 10.121656], [5.796248, 2.55673, 18.315895], [2.824468, 0.181748, 6.143475], [2.837906, 0.176236, 14.240846], [0.047464, 3.077541, 6.074275], [0.057999, 3.065722, 14.210897], [0.004341, 3.240471, 22.123381], [1.329271, 1.584841, 23.992554], [1.293588, 1.5779, 32.221896], [1.296106, 1.574045, 40.373001], [4.209487, 1.288538, 24.725494], [4.165588, 1.249252, 32.770538], [4.17566, 1.263252, 40.924889], [3.976132, 1.199453, 0.439669], [1.642291, 4.452705, 24.019127], [1.628144, 4.4499, 32.221896], [1.620149, 4.44729, 40.367522], [4.502471, 4.16998, 24.716629], [4.500144, 4.121252, 32.770538], [4.488035, 4.132655, 40.923632], [4.495619, 4.062318, 0.442067], [0.430095, -0.005536, 26.398798], [0.384801, 0.013095, 34.534493], [0.381746, 0.019624, 42.687686], [2.533034, 2.907504, 26.396743], [2.53693, 2.885096, 34.534493], [2.526417, 2.891895, 42.678378], [1.343724, 1.549069, 28.737885], [1.293588, 1.5779, 36.84709], [1.306831, 1.571273, 44.995748], [4.211839, 1.290975, 28.146603], [4.165588, 1.249252, 36.298447], [4.189794, 1.290591, 44.413809], [1.60632, 4.423097, 28.731683], [1.628144, 4.4499, 36.84709], [1.626684, 4.449173, 45.001119], [4.476534, 4.166528, 28.140643], [4.500144, 4.121252, 36.298447], [4.459709, 4.153475, 44.426389], [5.369662, 5.541177, 22.354293], [5.412995, 5.689113, 30.463047], [5.40893, 5.686058, 38.611044], [5.41815, 5.786647, 46.744797], [3.267376, 2.827295, 30.465458], [3.256801, 2.814058, 38.611044], [3.2615, 2.800079, 46.771849], [0.036065, 5.77063, 24.376879], [0.024865, 5.721576, 32.496217], [0.024139, 5.721631, 40.648337], [2.924054, 2.851322, 24.374758], [2.896865, 2.849576, 32.496217], [2.891955, 2.852382, 40.646436], [2.825497, 2.880222, -0.00659], [0.045831, 5.736055, 28.429846], [0.024865, 5.721576, 36.572768], [0.013337, 5.7112, 44.723362], [2.902113, 2.854049, 28.431617], [2.896865, 2.849576, 36.572768], [2.89422, 2.85402, 44.712514], [2.978979, 5.642724, 26.420368], [2.930006, 5.638718, 34.534493], [2.930963, 5.640509, 42.679586], [5.719722, 2.827263, 26.396352], [5.735724, 2.766718, 34.534493], [5.720556, 2.755742, 42.67419], [2.809442, 0.036995, 22.374177], [2.865889, 0.054058, 30.465077], [2.863724, 0.060434, 38.611044], [2.862466, 0.037606, 46.719402], [0.069049, 2.933887, 30.464075], [0.058006, 2.932435, 38.611044], [0.05283, 2.806455, 46.727117]]}}, "run_times": ["r²SCAN relaxation of a strained layer in the DFT code, 4 runs (20 atoms): 55 to 162 s each on 16 vCPUs (Intel Xeon).", "r²SCAN bands and permittivity of a strained layer in the DFT code, 2 runs (20 atoms): 109 to 216 s each on 16 vCPUs (Intel Xeon).", "r²SCAN, HSE06, dielectric-dependent hybrid and spin–orbit levels of a strained layer in the DFT code, 2 runs (20 atoms): 201 to 223 s each on 16 vCPUs (Intel Xeon).", "r²SCAN relaxation of the superlattice (120 atoms): 538 s on 16 vCPUs (Intel Xeon)."]}